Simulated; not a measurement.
{"formula": "Cs8AuBr3", "space_group": "R-3m", "property": "electric field gradients and quadrupole couplings", "method": {"name": "r²SCAN+rVV10", "program": "dft", "known_error": "In our tests on 74 crystals, 83 quadrupole couplings of various elements lay typically 10% from the measured ones, and within 25% four times in five, though small ones can be far off."}, "notes": ["The gradients are for atoms at rest. Vzz is the tensor's principal value of largest size. A coupling is the size of eQVzz/h, for the isotope's tabulated quadrupole moment Q (Stone, IAEA, INDC(NDS)-0833, 2021). A site's number counts its element's sites in the structure's order. The gradients are calculated with harder PAW data than usual, which can change the gradients at elements other than Au by about a tenth.", "Spin–orbit coupling is left out, which can move the gradients at and beside Au. In our tests it moved some heavy elements' by next to nothing, and Bi's in Bi₂Se₃ by over half."], "caution": "Some of these results are doubtful; see the notes after them.", "values": {"sites": {"Cs1": {"Vzz_1e21_V_per_m2": -3.43, "asymmetry": 0.0, "isotope": "133Cs", "quadrupole_coupling_size_MHz": 0.284, "highest_NQR_line_MHz": 0.061}, "Cs2": {"Vzz_1e21_V_per_m2": -3.3, "asymmetry": 0.36, "isotope": "133Cs", "quadrupole_coupling_size_MHz": 0.273, "highest_NQR_line_MHz": 0.058}, "Br": {"Vzz_1e21_V_per_m2": 0.5, "asymmetry": 0.79, "isotope": "79Br", "quadrupole_coupling_size_MHz": 3.73, "highest_NQR_line_MHz": 2.05}}}, "structure": {"cell": {"a": 10.256, "c": 26.919}, "sites": [["Cs", "6c", 0, 0, 0.2554], ["Cs", "18h", 0.1657, 0.8343, 0.0771], ["Au", "3a", 0, 0, 0], ["Br", "9e", 0.5, 0, 0]], "relaxed_in": "r²SCAN+rVV10", "starting_structure": "a calculated one from the Alexandria database"}, "ground_state": {"method": "r²SCAN+rVV10", "program": "dft", "energy_above_hull_meV_per_atom": 65, "magnetic_order": "none"}, "notes_on_the_results": {"notes": ["At Au, a coarser mesh of k-points changes the gradient by 13%.", "By Löwdin's projections, Au's d orbitals hold 9.82 electrons, and dxy + dx²−y² − (dxz + dyz)/2 − dz² is 0.00, with z along the axis of Vzz. These counts move charge from anions to cations, so they compare only between sites with like neighbours, and to about 0.03 electron. A positive imbalance makes Vzz more positive, but uneven p orbitals, which aren't counted, often outweigh it.", "At Cs1, Cs2 and Br, a coarser mesh of k-points may change the gradient by up to a quarter, or by 0.04 × 10²¹ V/m² where it is small.", "The remaining notes are on the crystal's structure and ground state.", "The crystal's relaxation began in space group C2/m with 12 atoms in the primitive cell, and ended within 0.03 Å of the higher symmetry of space group R-3m."]}, "run_times": {"this_property": ["r²SCAN+rVV10 single point with electric field gradients, 2 runs (12 atoms, 800 eV cutoff): 1.8 min (5×5×5 k-mesh) and 4.0 min (270 k-points) on 16 vCPUs (Intel Xeon).", "r²SCAN+rVV10 single point (12 atoms, 5×5×5 k-mesh): 59 s on 16 vCPUs (Intel Xeon).", "Together these used 1.8 vCPU-hours."]}}